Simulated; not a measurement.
{"formula": "MgAgAu2Zn", "space_group": "P2_1/m", "property": "Bader charges", "method": {"name": "r²SCAN, with Bader's analysis of the density", "program": "our DFT code", "known_error": "In our tests on over 100 crystals, our DFT code's and VASP's mean charges of an element differed by 0.01 e in the median, and by about 0.3 e at most, in perchlorates, where our DFT code's match a calculation with all the electrons."}, "notes": ["Sites are numbered by element in the order of the structure's list, and are given only where an element's atoms differ by 0.05 e or more.", "A Bader charge is not an oxidation state: in a salt it's usually smaller, and in an alloy it also counts how the atoms share the space.", "Our own script averages the atoms' charges, and gives any maximum of the density on a bond between two like atoms of a non-metal or metalloid to those atoms.", "Electrons between the atoms, as in an electride, count as an atom's unless the density has a maximum there.", "The values leave out spin–orbit coupling."], "structure": {"cell": {"a": 5.985, "b": 4.2, "c": 6.707, "beta": 96.15}, "sites": [["Mg", "2e", 0.06, 0.25, 0.3316], ["Ag", "2e", 0.255, 0.25, 0.7638], ["Au", "2e", 0.6653, 0.25, 0.5184], ["Au", "2e", 0.8222, 0.25, 0.9361], ["Zn", "2e", 0.4638, 0.25, 0.1475]], "relaxed_in": "r²SCAN", "starting_structure": "a calculated one from the Alexandria database"}, "values": {"mean_charges_e": {"Mg": 1.61, "Ag": -0.2, "Au": -0.92, "Zn": 0.42}, "charges_of_unlike_sites_e": {"Au1": -0.98, "Au2": -0.85}, "mean_basin_volumes_Å3": {"Mg": 5.8, "Ag": 18.5, "Au": 23.4, "Zn": 12.7}}, "ground_state": {"method": "r²SCAN", "program": "our DFT code", "energy_above_hull_meV_per_atom": 44, "magnetic_order": "none"}, "run_times": {"this_property": ["Our DFT code, r²SCAN single point with Bader charges (10 atoms, 504 k-points): 21 s on 16 vCPUs (AMD EPYC)."]}}